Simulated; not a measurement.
{"formula": "CsScCl2F2", "space_group": "P4/mmm", "property": "orbital make-up of the electronic states", "method": {"name": "r²SCAN+rVV10, with Löwdin's projections of the states", "program": "our DFT code", "known_error": "In our tests on 61 crystals, our DFT code and VASP agreed within 0.05 eV on a centre and 1 point on a share nine times in ten, but another choice of orbitals often changes a share by 10 to 60% of itself, and typically moves a centre by 0.1 eV, or by 0.3 for an early metal's d and 0.7 for a metal's p."}, "notes": ["Our DFT code projects the states on free atoms' orbitals, made orthogonal by Löwdin's method, and our own script averages over energy, so counts and shares are approximate.", "A shell's centre is the mean energy of the middle 80% of its filled states, over all its element's atoms, and its marks are the means around their 10% and 90% points. Its count includes its share of the bonds, so a formally empty shell has one too.", "What a shell has below the lowest energy that is counted, as in the 2s bands of N, O and F, is left out, so its count can be short.", "Energies are from the valence-band top, and states are counted down to −12 eV, or −17 for Cs 5p. A shell may have gaps between its marks, so its centre is a mean and needn't be a level. Weight in a distant band can pull a mark far out, and the centre too.", "The shares of the highest filled and the lowest empty state are means over any states that are degenerate with them. Those within 0.3 eV can differ, since a flatter band nearby can outweigh that state.", "The rest of the states lies in shells that aren't named, such as most elements' outer s, or in no orbital, as between the atoms. Most metals' empty p shells aren't projected on, so their neighbours' counts and shares take in part of that weight.", "The empty d shell of Cs isn't projected on, so the other atoms' shares take in part of that weight.", "The d shell of Sc is wide enough to take in part of the neighbours' states, so its weight in the filled states can be too high.", "These states are calculated without spin–orbit coupling, which would split Cs 5p.", "The remaining notes are on the crystal's structure and ground state.", "The gap of a halide in r²SCAN+rVV10 is typically 25 to 35% too narrow, by our tests."], "structure": {"cell": {"a": 4.061, "c": 8.764}, "sites": [["Cs", "1a", 0, 0, 0], ["Sc", "1d", 0.5, 0.5, 0.5], ["Cl", "2h", 0.5, 0.5, 0.2166], ["F", "2e", 0, 0.5, 0.5]], "relaxed_in": "r²SCAN+rVV10", "starting_structure": "a calculated one, made by putting other elements into a structure from the Materials Project or the Crystallography Open Database and relaxing it with the learned potential PET-OMat"}, "values": {"filled_shells": {"Cs 5p": {"electrons_per_atom": 6.0, "centre_eV": -5.69, "lower_mark_eV": -6.2, "upper_mark_eV": -5.0}, "Sc 3d": {"electrons_per_atom": 1.1, "centre_eV": -3.01, "lower_mark_eV": -4.7, "upper_mark_eV": -0.8}, "Cl 3p": {"electrons_per_atom": 5.6, "centre_eV": -0.65, "lower_mark_eV": -1.8, "upper_mark_eV": -0.2}, "F 2p": {"electrons_per_atom": 5.6, "centre_eV": -3.28, "lower_mark_eV": -4.5, "upper_mark_eV": -2.3}}, "shares_within_0.3_eV_of_the_valence_band_top_percent": {"Cl 3p": 94, "Sc 3d": 2, "F 2p": 2, "the rest": 2}, "shares_within_0.3_eV_of_the_conduction_band_bottom_percent": {"Sc 3d": 93, "Cl 3p": 4, "F 2p": 1, "the rest": 2}, "shares_of_the_highest_filled_state_percent": {"Cl 3p": 96, "F 2p": 1, "the rest": 3}, "shares_of_the_lowest_empty_state_percent": {"Sc 3d": 100}}, "ground_state": {"method": "r²SCAN+rVV10", "program": "our DFT code", "energy_above_hull_meV_per_atom": 18, "magnetic_order": "none"}, "notes_on_the_results": {"notes": ["The highest energy at which Cs 5p holds most of the states is −5.18 eV, and the next band begins 0.20 eV above that."]}, "run_times": {"this_property": ["Our DFT code, r²SCAN+rVV10 single point with density of states (6 atoms, 108 k-points, 1,372-point k-mesh for the density of states): 4 s on 16 vCPUs (Intel Xeon)."]}}